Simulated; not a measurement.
{"formula": "Cu3Zn2Al2", "space_group": "R-3m", "property": "relaxed structure and formation energy", "method": {"name": "r²SCAN", "program": "dft", "known_error": "On alloys and other crystals with few anions or none in our tests, it missed measured formation enthalpies by 0.05 eV per atom and volumes by 1.5% on average. Its competing phases and elements may have used any of our builds. Put on one zero, their energies agreed within 0.13 meV per atom in nine of ten, but about one magnetic run in fifty ended in another state."}, "notes": ["A learned potential took the relaxation's first steps, and DFT finished it. No distortion of lower symmetry was looked for, except any that an order of spins or orbitals brings, so the crystal may be unstable against one.", "The hull is built from a list of measured and predicted phases of these elements, in the same method. Most of those were relaxed by a learned potential and then loosely by DFT, which in a few left the potential's cell as it was.", "In our tests the cohesive energies of 22 transition metals missed by 0.4 eV per atom on average, and a compound carries its elements' errors in proportion.", "The states at the Fermi level are averaged over about 0.1 eV.", "A label such as Cu1 counts that element's sites, in the structure's order.", "The formation energy is relative to fcc Cu, hcp Zn and fcc Al.", "Our list of phases has no other structure of this formula, so none was compared."], "structure": {"cell": {"a": 4.104, "c": 19.898}, "sites": [["Cu", "3a", 0, 0, 0], ["Cu", "6c", 0, 0, 0.2508], ["Zn", "6c", 0, 0, 0.3796], ["Al", "6c", 0, 0, 0.1275]], "relaxed_in": "r²SCAN", "before_relaxation": {"source": "a calculated one from the Alexandria database", "space_group": "C2/m", "cell": {"a": 7.09, "b": 4.196, "c": 7.111, "beta": 108.17}, "sites": [["Cu", "2a", 0, 0, 0], ["Cu", "4i", 0.2457, 0, 0.75], ["Zn", "4i", 0.382, 0, 0.1385], ["Al", "4i", 0.1318, 0, 0.3833]]}}, "values": {"formation_energy_eV_per_atom": -0.152, "energy_above_hull_meV_per_atom": 34, "cohesive_energy_eV_per_atom": 3.27, "band_gap_eV": 0.0, "states_at_fermi_level_per_eV_per_atom": 0.26, "unenhanced_sommerfeld_coefficient_mJ_per_K2_per_mol_of_atoms": 0.62, "density_g_per_cm3": 6.44, "volume_Å3_per_atom": 13.82, "magnetic_order": "none", "dimensions_of_bonding": 3, "is_polar": false, "nearest_neighbours_Å": {"Cu–Al": 2.45, "Cu–Zn": 2.48}, "neighbours": {"Cu1": "2 Al at 2.54 Å, 6 Zn at 2.54 Å and 6 Cu at 2.88 Å", "Cu2": "4 Al (1 at 2.45 and 3 at 2.53 Å), 4 Zn (3 at 2.48 and 1 at 2.56 Å) and 3 Cu at 2.88 Å", "Zn": "7 Cu (3 at 2.48, 3 at 2.54 and 1 at 2.56 Å) and 3 Al at 2.87 Å", "Al": "5 Cu (1 at 2.45, 3 at 2.53 and 1 at 2.54 Å), 3 Al at 2.84 Å and 3 Zn at 2.87 Å"}, "shortest_distances_of_other_pairs_Å": {"Zn–Zn": 3.0}, "lowest_mixture_of_other_formulas": [{"formula": "Cu5Zn8", "space_group": "I-43m", "share_of_atoms": 0.371, "formation_energy_eV_per_atom": -0.126, "structure_is_from": "the Materials Project"}, {"formula": "CuAl", "space_group": "C2/m", "share_of_atoms": 0.343, "formation_energy_eV_per_atom": -0.238, "structure_is_from": "the Materials Project"}, {"formula": "Cu2ZnAl2", "space_group": "P-3m1", "share_of_atoms": 0.286, "formation_energy_eV_per_atom": -0.2, "structure_is_from": "our own calculations"}], "energy_above_that_mixture_meV_per_atom": 34}, "notes_on_the_results": {"notes": ["The crystal's relaxation began in space group C2/m with 7 atoms in the primitive cell, and ended within 0.03 Å of the higher symmetry of space group R-3m.", "No lower state came from starting with parallel spins."]}, "run_times": {"relaxation_and_ground_state": ["The learned potential PET-MAD, first guess at the structure, which DFT may not use (7 atoms): 13 s on 4 vCPUs (Intel Xeon).", "r²SCAN single point, 4 runs (7 atoms): from 8 s (375 k-points, light settings) to 19 s (375 k-points, spin-polarised, light settings) on 4 vCPUs (AMD EPYC), summing to 51 s.", "r²SCAN relaxation, 2 runs (7 atoms): 9 s (405 k-points, 7 steps) and 13 s (864 k-points, 6 steps) on 16 vCPUs (AMD EPYC).", "r²SCAN single point with band energies (7 atoms, 500 k-points, bands at 554 k-points): 10 s on 16 vCPUs (AMD EPYC).", "Together these used 13 vCPU-minutes."]}}